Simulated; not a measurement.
{"formula": "Ti2Nb5", "space_group": "I4/mmm", "property": "Bader charges", "method": {"name": "r²SCAN, with Bader's analysis of the density", "program": "our DFT code", "known_error": "In our tests on over 100 crystals, our DFT code's and VASP's mean charges of an element differed by 0.01 e in the median, and by about 0.3 e at most, in perchlorates, where our DFT code's match a calculation with all the electrons."}, "notes": ["Sites are numbered by element in the order of the structure's list, and are given only where an element's atoms differ by 0.05 e or more.", "A Bader charge is not an oxidation state: in a salt it's usually smaller, and in an alloy it also counts how the atoms share the space.", "Our own script averages the atoms' charges, and gives any maximum of the density on a bond between two like atoms of a non-metal or metalloid to those atoms.", "Electrons between the atoms, as in an electride, count as an atom's unless the density has a maximum there.", "The remaining notes are on the crystal's structure and ground state.", "r²SCAN can give a metal moments that are too large, or that the real one lacks, and can choose the wrong order."], "caution": "The crystal's structure or ground state is in some doubt; see the notes after the results.", "structure": {"cell": {"a": 3.3, "c": 22.97}, "sites": [["Ti", "4e", 0, 0, 0.287], ["Nb", "2a", 0, 0, 0], ["Nb", "4e", 0, 0, 0.1425], ["Nb", "4e", 0, 0, 0.4275]], "relaxed_in": "r²SCAN", "starting_structure": "a calculated one from the Alexandria database"}, "values": {"mean_charges_e": {"Ti": 0.55, "Nb": -0.22}, "charges_of_unlike_sites_e": {"Nb1": 0.02, "Nb2": -0.52, "Nb3": -0.05}, "mean_basin_volumes_Å3": {"Ti": 14.5, "Nb": 19.2}}, "ground_state": {"method": "r²SCAN", "program": "our DFT code", "energy_above_hull_meV_per_atom": 29, "magnetic_order": "antiferromagnetic"}, "notes_on_the_results": {"notes": ["The remaining notes are on the crystal's structure and ground state.", "In its magnetic order, a distortion strains the crystal by up to 1.3%, which is averaged out in the structure that is given."]}, "run_times": {"this_property": ["Our DFT code, r²SCAN single point with Bader charges (14 atoms, 512 k-points, spin-polarised): 55 s on 16 vCPUs (AMD EPYC)."]}}